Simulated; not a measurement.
{"subject": "Segregation of Y to the coincidence interface of Cu(111) with O-terminated α-quartz SiO2(0001)", "series": ["Guests at the coincidence interface of Cu(111) with O-terminated α-quartz SiO2(0001), in which the guest changes", "Y at the interfaces of Cu (fcc), in which the other material or the faces that meet changes"], "method": "Plane-wave PAW r²SCAN, at a cutoff of 540 eV, with no spin–orbit coupling, zero-point energy or entropy. The periodic cell has 138 sites and one guest for every 0.66 nm² of the interface, 8.8 Å from its images. Its size is fixed, and its second interface, whose atoms are held, is 14.3 Å away across the Cu. The learned potential PET-MAD proposed forms at the interface from 24 starts. r²SCAN relaxed 7 of those forms, mostly the likeliest to be lowest. The perfect crystal, in a cell of 108 sites, was searched likewise. The starts had the guest both on sites and in holes, and an atom that it replaces goes to the perfect crystal. A guest beside a vacancy wasn't tried, and a large one may lie lower there. Nor was it tried on the sites of the SiO2 or inside that, where it may lie lower. Relaxations ran to 0.015 eV/Å, looser than the program's default, on 6 k-points with a Gaussian smearing of 0.25 eV. Each energy is a single point on 36 k-points, at a smearing of 0.15 eV, with a search for lower electronic states, extrapolated to no smearing. In those the program solves a few k-points and interpolates to the rest, which isn't its default, and the search's trials take a coarser mesh. The other cells' meshes are about as dense. The other methods are such single points on r²SCAN's lowest structures, scaled to their own volume of Cu: PBEsol (510 eV, lengths × 0.9964) and RPBE (510 eV, lengths × 1.0269). Neighbours are an element's atoms up to 1.25 times as far as its nearest. A segregation energy is a form's energy less that of the guest's lowest form in the perfect crystal, so a negative one means that the interface binds it. Whether the guest would dissolve or precipitate isn't tested.", "known_errors": "In our tests on 6 cases at interfaces, twice the area moved the lowest segregation energy by 0.04 eV on average (8% of the mean size, and at most 0.11 eV), and the change in the work of separation by 0.07 eV on average (8% of the mean size, and at most 0.18 eV). Harder searches on other potentials found a form over 0.05 eV lower, in the bulk or at the interface, in none of 20 random cases, and on the faces in 4 of 20. None of those tests had a compound wire or SiO2. ", "lab_check": "Too few measurements could be compared to pass or fail our segregation energies at interfaces. Against the only one, a loosely measured enthalpy at Al's interface with Al₂O₃, r²SCAN bound the guest too weakly, by 57% of the measured size.", "clean_interface": {"method": "r²SCAN", "surface_cells_of_wire_and_partner": [4, 1], "angle_between_their_shortest_lattice_vectors_deg": 0.0, "wire_strain_percent": 0, "partner_principal_strains_percent": [2.8, 2.8], "wire_thickness_A": 14.3, "partner_thickness_A": 10.9, "wire_atoms_in_a_full_layer": 12, "wire_atoms_added_at_the_interface": 3, "wires_outer_layers": [{"atoms": 3, "spacing_from_the_partners_first_layer_A": 0.12}, {"atoms": 12, "spacing_from_the_partners_first_layer_A": 2.1}], "pairs_across_the_interface": {"Cu-O": {"shortest_A": 1.81, "within_2.38_A": {"pairs_per_nm2": 18.1, "mean_A": 1.93}}, "Cu-Si": {"shortest_A": 2.73, "within_2.92_A": {"pairs_per_nm2": 9.0, "mean_A": 2.76}}}, "work_of_separation_J_m2": 4.25, "parted_face": "The faces keep the interface's own arrangement or number of atoms, so they aren't both perfect.", "work_of_adhesion_against_a_perfect_face_J_m2": 3.77, "work_of_parting_one_layer_within_the_wire_J_m2": 3.17, "bonds_that_the_partners_bare_face_formed_A": {"O-O": [1.61, 1.61, 1.61]}, "found_by": "learned potentials' searches over translations and the number of the wire's atoms, with the lowest forms relaxed in r²SCAN. The orientation and termination were chosen, and the interface was kept sharp."}, "doubts": ["Some of these results are doubtful; see the notes after them."], "in_the_perfect_crystal": [{"form": "in place of Cu", "r²SCAN": {"site_without_the_guest": {"neighbours": "12 Cu at a mean 2.53 Å", "Voronoi_volume_A3": 11.4}, "guest_to_neighbours_A": {"Cu": [2.68, 2.68, 2.68, 2.68, 2.68, 2.68, 2.68, 2.68, 2.68, 2.68, 2.68, 2.68]}, "guest_Voronoi_volume_A3": 13.6, "largest_move_of_the_host_A": 0.15, "guest_Bader_charge_e": 1.51}}], "at_the_interface": [{"form": "in place of Cu, 1.2 Å from the plane, towards the SiO2 (the roomiest site)", "such_places_per_nm2": 4.52, "r²SCAN": {"site_without_the_guest": {"neighbours": "2 O at a mean 1.81 Å and 4 Cu at a mean 2.66 Å", "Voronoi_volume_A3": 13.3}, "guest_off_that_site_A": 1.03, "guest_to_neighbours_A": {"O": [2.12, 2.21, 2.25, 2.41, 2.59], "Cu": [2.77, 3.12, 3.42, 3.43]}, "guest_Voronoi_volume_A3": 14.3, "largest_move_of_the_host_A": 0.82, "guest_Bader_charge_e": 2.16, "segregation_energy_eV": -5.37}}, {"form": "interstitial, with an atom of Cu pushed out of its site, 1.0 Å from the plane, towards the SiO2", "such_places_per_nm2": 4.52, "r²SCAN": {"site_without_the_guest": {"neighbours": "2 O at a mean 1.81 Å and 4 Cu at a mean 2.66 Å", "Voronoi_volume_A3": 13.3}, "guest_off_that_site_A": 1.52, "guest_to_neighbours_A": {"O": [2.07, 2.2, 2.23, 2.42], "Cu": [2.68, 3.13, 3.14]}, "guest_Voronoi_volume_A3": 14.8, "largest_move_of_the_host_but_for_the_pushed_atom_A": 1.08, "guest_Bader_charge_e": 2.11, "segregation_energy_eV": -5.19}}, {"form": "near a site of Cu, whose atom it has pushed into a hole, 1.0 Å from the plane, towards the SiO2", "such_places_per_nm2": 4.52, "r²SCAN": {"site_without_the_guest": {"neighbours": "2 O at a mean 1.81 Å and 4 Cu at a mean 2.66 Å", "Voronoi_volume_A3": 13.3}, "guest_off_that_site_A": 1.46, "guest_to_neighbours_A": {"O": [2.02, 2.28, 2.34, 2.4], "Cu": [2.66, 3.21, 3.25]}, "guest_Voronoi_volume_A3": 14.2, "largest_move_of_the_host_but_for_the_pushed_atom_A": 0.81, "guest_Bader_charge_e": 2.13, "segregation_energy_eV": -5.1}}, {"form": "off its site, 0.6 Å from the plane, towards the SiO2, with one Cu site left empty 2.0 Å away", "such_places_per_nm2": 4.52, "r²SCAN": {"site_without_the_guest": {"neighbours": "10 Cu at a mean 2.50 Å and 4 O at a mean 3.39 Å", "Voronoi_volume_A3": 12.9}, "guest_off_that_site_A": 2.05, "guest_to_neighbours_A": {"O": [2.08, 2.23, 2.25, 2.47]}, "guest_Voronoi_volume_A3": 15.7, "largest_move_of_the_host_A": 1.95, "guest_Bader_charge_e": 2.12, "segregation_energy_eV": -4.89}}, {"form": "off its site, 0.5 Å from the plane, towards the SiO2, with one Cu site left empty 1.9 Å away", "such_places_per_nm2": 4.52, "r²SCAN": {"site_without_the_guest": {"neighbours": "10 Cu at a mean 2.50 Å and 4 O at a mean 3.39 Å", "Voronoi_volume_A3": 12.8}, "guest_off_that_site_A": 1.9, "guest_to_neighbours_A": {"O": [2.03, 2.26, 2.38, 2.51]}, "guest_Voronoi_volume_A3": 15.5, "largest_move_of_the_host_A": 2.13, "guest_Bader_charge_e": 2.11, "segregation_energy_eV": -4.89}}, {"form": "in place of Cu, 3.3 Å from the plane (the tightest site)", "such_places_per_nm2": 4.52, "r²SCAN": {"site_without_the_guest": {"neighbours": "12 Cu at a mean 2.52 Å", "Voronoi_volume_A3": 11.2}, "guest_to_neighbours_A": {"Cu": [2.62, 2.63, 2.63, 2.63, 2.64, 2.64, 2.68, 2.68, 2.69, 2.69, 2.69, 2.79]}, "guest_Voronoi_volume_A3": 13.4, "largest_move_of_the_host_A": 0.26, "guest_Bader_charge_e": 1.5, "segregation_energy_eV": 0.0}}], "lowest_form": {"segregation_energy_eV": {"r²SCAN": -5.37, "PBEsol": -5.13, "RPBE": -4.68}, "agreement": "The methods agree on the sign. In r²SCAN, PBEsol and RPBE the interface binds the guest. They span 0.69 eV, or 13% of the largest."}, "cohesion": {"method": "The cell is parted between its two materials by 13 Å of vacuum, with a dipole correction, and relaxed. The change in the work of separation is the guest's energy on the faces less that in its lowest form at the interface (Rice and Wang's measure), so a positive one strengthens it and a negative one embrittles it. This is ideal brittle parting, with no plasticity, and it matters only as far as the guest gathers there. r²SCAN relaxed 5 of the potential's forms on the faces. The two materials stay joined at the cell's second interface.", "lab_check": "This sort missed its lab check, of the sign of a guest's effect on adhesion. With the guest in the lowest form that counted on either face, r²SCAN (in some cases r²SCAN+rVV10) had the right sign in 12 of 13 cases where it lowers a measured adhesion, and in 6 of 11 where it raises one (3 of 11 before we found values on oxides' faces unsound, and stopped counting them). With the guest kept on the wire's face those were 9 of 13 and 9 of 11. Most of the measurements are loose, and a bare face can be far more reactive than a real one.", "doubts": ["The bare oxygen-rich face is far more reactive than a real one, and the lowest way of pairing its oxygens wasn't searched for.", "Some of these results are doubtful; see the notes after them."], "with_the_guest_on_the_face_of_the_wire": {"form": "in place of Cu, 0.7 Å beneath the outermost plane of the face of Cu, which is only of adatoms, though open to the vacuum", "r²SCAN": {"site_without_the_guest": {"neighbours": "9 Cu at a mean 2.52 Å"}, "guest_off_that_site_A": 1.11, "guest_to_neighbours_A": {"Cu": [2.78, 2.78, 2.83, 2.83, 2.83, 2.83, 3.23, 3.43, 3.43, 3.44]}, "largest_move_of_the_host_A": 0.2, "guest_Bader_charge_e": 1.67, "change_in_work_function_eV": -0.46, "segregation_energy_eV": -2.11}, "change_in_work_of_separation_eV_per_guest": {"r²SCAN": 3.26, "PBEsol": 3.11, "RPBE": 3.2}, "at_this_coverage": {"r²SCAN": {"J_m2": 0.79, "percent_of_the_clean_work": 18.5}}, "agreement": "The methods agree on the sign. In r²SCAN, PBEsol and RPBE it raises the work of this parting, which may not be the easiest. They span 0.15 eV, or 5% of the largest."}, "with_the_guest_on_the_face_of_the_other_material": "No value is given. That parting may be the easier one.", "notes_on_the_results": {"doubts": ["The clean Cu parts more easily within itself, so this isn't where the joint would break, and its own atoms may also gain by staying on the other face."]}}, "structure": {"about": "The lowest form at the interface, relaxed in r²SCAN, in Å, from the guest outwards. The interface is normal to z.", "cell": [[7.585, 4.379, 0.0], [-7.585, 4.379, 0.0], [0.928, 1.624, 25.148]], "atoms": "Y 0.00 0.00 0.00; O -1.00 -1.82 -0.41; O 2.14 0.48 -0.20; O -2.16 0.56 0.28; O 0.74 1.80 1.41; O 0.82 -2.04 1.38; Cu 0.26 0.55 -2.70; Si 2.25 1.87 0.60; Si -0.42 -2.89 0.64; Cu -0.98 -1.66 -2.46; O -0.72 0.46 3.10; Si -0.43 1.97 2.56; Cu 1.52 -1.66 -2.57; Cu -2.23 0.53 -2.55; Si -2.86 1.93 0.82; Cu 2.74 0.51 -2.29; O -1.77 2.55 1.87; Cu -3.59 -0.40 -0.53; Cu -0.94 2.66 -2.64; O -1.54 -3.16 1.77; Cu 1.58 2.75 -2.39; Si 2.03 -2.48 2.41; O 0.09 -4.19 -0.13; O 2.28 -1.27 3.43; O 3.44 2.00 1.67; O -2.56 -1.39 3.45; Si -1.68 -0.28 4.22; Cu 0.27 -3.88 -2.37; O 4.43 -1.40 -0.36; Cu -3.50 -1.67 -2.62; Cu 0.28 -0.91 -4.61; O -0.02 2.94 3.73; O -4.23 1.56 1.57; Cu -0.99 1.30 -4.66; Cu 1.60 1.34 -4.53; Cu 4.09 -1.65 -2.36; Cu -2.22 -0.89 -4.58; Cu 2.84 -0.85 -4.46; O -5.24 -1.29 -0.44; Si 3.22 -0.31 4.35; Cu -4.76 0.59 -2.56; O 2.27 0.86 4.91; O -0.77 -0.99 5.33; Cu -0.95 -3.09 -4.53; O 4.38 0.38 3.47; O -2.67 0.82 4.86; Si 4.73 1.66 2.59; Cu 1.53 -3.09 -4.54; Cu 0.32 3.50 -4.52; Cu -3.50 1.34 -4.53; Cu 5.30 0.54 -2.62; Si 0.84 4.15 4.35; O -0.19 -3.55 4.97; Cu 6.08 -0.61 -0.60; Cu 4.06 1.29 -4.57; Si -0.34 -2.37 6.08; Cu -4.76 -0.87 -4.57; O 1.84 3.47 5.40; Cu -0.97 -0.14 -6.65; Si 2.18 2.01 6.05; O -5.95 0.52 3.16; Cu 1.56 -0.11 -6.58; O 4.01 -1.15 5.47; Cu 0.31 2.07 -6.61; Si -2.92 1.89 6.08; Cu 0.29 -2.33 -6.62; Cu 5.34 -0.90 -4.58; O 1.11 -2.15 6.74; O -1.49 2.17 6.76; Cu -2.25 2.07 -6.65; O 1.05 1.52 7.08; Cu -2.23 -2.33 -6.60; Cu -3.50 -0.11 -6.61; Cu 2.83 2.08 -6.62; Cu 2.81 -2.30 -6.57; Cu 4.08 -0.13 -6.61; O -1.45 -2.87 7.12; O 3.63 2.16 6.73; Si -0.36 1.69 7.84; O -3.99 1.33 7.13; Si 2.17 -2.69 7.84; O -0.84 0.37 8.64; Cu 0.29 0.64 -8.67; Cu -0.98 -1.56 -8.68; Cu 1.55 -1.55 -8.65; Cu -6.03 -0.12 -6.61; Cu -2.24 0.64 -8.69; Cu 2.81 0.64 -8.67; Cu -0.97 2.82 -8.66; Si 4.70 1.69 7.84; Cu 6.62 -0.13 -6.60; O 2.35 -1.53 8.98; O -0.17 2.85 8.98; Cu 0.29 -3.75 -8.68; Cu -3.50 -1.55 -8.66; O -2.70 -1.53 8.98; O 4.22 0.37 8.64; Cu -2.24 -3.75 -8.67; Cu 4.07 -1.55 -8.68; Cu -4.77 0.65 -8.66; Cu -2.52 0.22 10.01; Cu 2.54 0.22 10.01; Cu 0.00 0.13 10.37; O -5.90 0.37 8.64; Cu -1.31 -2.07 10.36; Cu -6.03 -1.55 -8.68; Cu 1.22 2.31 10.36; Cu 1.14 -2.03 10.45; Cu 0.29 -0.79 -10.71; Cu -1.39 2.35 10.45; Cu -0.98 1.40 -10.73; Cu 1.55 1.39 -10.74; Cu -2.26 -0.80 -10.73; Cu 0.01 4.59 10.01; Cu 2.80 -0.79 -10.73; Cu -0.98 -2.99 -10.74; Cu 1.55 -2.98 -10.72; Cu -3.84 2.31 10.36; Cu 3.67 2.35 10.45; Cu -3.51 1.39 -10.74; Cu -5.05 0.13 10.37; Cu 5.06 0.13 10.37; Cu -3.51 -2.98 -10.72; Cu -4.77 -0.79 -10.71; Cu 5.34 -0.80 -10.71; Cu -1.33 -0.60 12.35; Cu 1.23 -0.58 12.36; Cu -0.05 1.58 12.41; Cu -0.07 -2.82 12.32; Cu 2.45 1.56 12.32; Cu -2.60 1.56 12.32; Cu 3.73 -0.60 12.35; Cu -3.83 -0.58 12.37; Cu 1.20 3.78 12.35; Cu -1.30 3.80 12.36; Cu -7.31 -0.80 -10.73; Cu 5.00 1.58 12.41; Cu -5.11 1.58 12.41"}, "notes_on_the_results": {"doubts": ["A form that counts at the interface moves three or more of the host's atoms by over 0.6 Å in this narrow cell, so its energy may depend on the coverage. "]}, "run_times": ["relaxations with the learned potential PET-MAD, which propose the guest's sites, 3 runs (108 to 138 atoms): 93 to 395 s each on 16 vCPUs (Intel Xeon).", "r²SCAN relaxation, 18 runs (108 to 139 atoms): 102 to 1,050 s each on 8 vCPUs (AMD EPYC, Intel Xeon).", "r²SCAN single point, with a search for lower electronic states, in the DFT code, 2 runs (108 to 138 atoms): 44 s each on one H200.", "r²SCAN single point, with a search for lower electronic states, in the DFT code, 2 runs (108 to 138 atoms): 538 to 839 s each on 16 vCPUs (AMD EPYC).", "PBEsol stresses of the perfect crystal, for its lattice, in the DFT code (1 atoms): 4 s on 16 vCPUs (AMD EPYC).", "PBEsol single point, with a search for lower electronic states, in the DFT code (108 atoms): 412 s on 16 vCPUs (Intel Xeon 6975P-C).", "PBEsol single point, with a search for lower electronic states, in the DFT code (108 atoms): 24 s on one H200.", "RPBE stresses of the perfect crystal, for its lattice, in the DFT code (1 atoms): 5 s on 16 vCPUs (AMD EPYC).", "RPBE single point, with a search for lower electronic states, in the DFT code (108 atoms): 475 s on 16 vCPUs (Intel Xeon 6975P-C).", "RPBE single point, with a search for lower electronic states, in the DFT code, 3 runs (108 to 138 atoms): 30 to 48 s each on one H200.", "r²SCAN single point, with a search for lower electronic states, in the DFT code, 10 runs (138 to 139 atoms): 49 to 73 s each on one H100.", "PBEsol single point, with a search for lower electronic states, in the DFT code, 5 runs (138 atoms): 28 to 46 s each on one H100.", "RPBE single point, with a search for lower electronic states, in the DFT code, 3 runs (138 atoms): 41 to 50 s each on one H100.", "r²SCAN relaxation, 5 runs (138 atoms): 218 to 739 s each on 16 vCPUs (AMD EPYC, AMD EPYC 9755, Intel Xeon 6975P-C, Intel Xeon Platinum 8259CL, Intel Xeon Platinum 8375C).", "r²SCAN relaxation, 5 runs (138 atoms): 21 to 30 s each on one H100."]}